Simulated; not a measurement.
{"step": "CH3CH(CH2)NCHCH* → CH3CH(CH)NCHCH* + H*", "face": "NiSi(010)", "about": "Part of a network of reactions for the thermal atomic layer deposition of NiSi on itself. The slab was cut from the crystal at rev-vdW-DF2's lattice (a = 5.156, b = 3.364, c = 5.600 Å), and is 6.7 Å thick, with its lowest 40% of atoms held and Ni and Si outermost. In rev-vdW-DF2 its surface energy is 16% above that of the lowest face that was tried, (111), at chemical potentials midway between those of the film's equilibria with its two neighbouring solids. In rev-vdW-DF2's tests of this slab with Cl, CO and an adatom, a finer k-mesh than the energies' moved an energy of adsorption by up to 0.01 eV (0.9%), a wider cell (where the site was the same) by 0.05 eV (3.9%), and more held layers by 0.03 eV (2.3%), where the percentages are of those energies' mean size. Large adsorbates in the wide cell also shift the top atoms sideways, by up to 0.5 Å, which those tests don't cover. ", "method": "Plane-wave PAW DFT in our DFT code. rev-vdW-DF2 made the structures and vibrations, from starts that learned potentials proposed, and r²SCAN+rVV10, optB88-vdW and RPBE are single points on those structures. optB88-vdW is close kin to rev-vdW-DF2, so their agreement shows little, and RPBE has no dispersion, so it binds large fragments too weakly. A star marks what is adsorbed. Each fragment is alone in its cell on a clean face, where a film that grows is crowded and rough. Energies are electronic, with no zero-point energy unless they say so. The slab is Ni40Si40, with its lowest 32 atoms held, in a cell of 1.16 nm² by 25 Å, with a dipole correction. Its k-mesh is 2×2 shifted for structures and 3×3 shifted for energies, which are extrapolated from a Gaussian smearing of 0.2 eV. Each energy had a search for lower electronic states. rev-vdW-DF2's also tested for a magnet, and the other methods have spin only where it found one. Wavenumbers are with the slab held still, so by the reduced mass the stretch of a bond to one of its atoms is too low, by up to about half where that atom is much the lighter. Reactants and products are each at their lowest found, and apart, from runs that aren't among those timed here. Atoms count as bonded within 1.22 times the sum of their covalent radii plus 0.1 Å, and hollows of different stacking aren't told apart.", "search": "The learned potential PET-MAD began 18 scans and 40 guesses with the bonds half made, and refined the lowest, which it also tried at 24 other places. Another learned potential climbed from 32 copies of the lowest tops. DFT tried 3 of the lowest paths, and a lower one may exist. Moves between sites and conformers are taken to be faster than the step. One calculator jumped between all these structures, which is the likely cause of any warning on its trajectory's energy.", "known_errors": ["Against 15 barriers of small molecules on Ru, Rh, Ir and NiAl, derived from measurements (three are those of functionals that match molecular beams, one of them RPBE), the mean absolute error was 0.41 eV (46% of the mean size) in rev-vdW-DF2, 0.50 (55%) in r²SCAN+rVV10, 0.35 (39%) in optB88-vdW and 0.16 (18%) in RPBE. On average rev-vdW-DF2 put the 7 from the gas 0.56 eV (77%) too low, the 5 splittings on the surface 0.29 eV (31%) too low and the 3 recombinations 0.28 eV (22%) too high. In rev-vdW-DF2, 29 differences between them of over 0.2 eV (0.87 on average) were 58% off, and 86% had the right sign. So rev-vdW-DF2 missed our pass mark (0.2 eV and 25%, with differences under 50% off and 85% right in sign). RPBE met it. Trends between faces are barely tested. No measured case had a halogen, a precursor or a large ligand, or was on Mo or a silicide.", "A random 162 steps were searched again on PET-MAD alone, about three times as hard and from another seed. In rev-vdW-DF2 its top was over 0.1 eV lower (about 14% of a typical barrier) in 24, and that much higher in 11. Only 10 of the lower ones were converged saddles that lead to the products, and those were at most 0.5 eV lower.", "As a test of the program alone, VASP made r²SCAN+rVV10 single points on the same structures for 1099 steps of smaller fragments without spin. Its barriers differed from our DFT code's by a mean 0.004 eV (0.6% of their mean size), and by at most 0.03."], "outcome": "The top is a saddle that was converged on DFT's forces, with a negative curvature along its mode. DFT relaxations from its two sides gave the structures before and after it. Those could stop at 0.05 eV/Å, so either may be a shelf and no true minimum.", "top_above_the_reactants_eV": {"rev-vdW-DF2": 1.26, "r²SCAN+rVV10": 1.37, "optB88-vdW": 1.32, "RPBE": 1.37, "range": "0.11 eV, 8% of their mean size (0.11 eV without RPBE)"}, "reaction_energy_eV": {"rev-vdW-DF2": 0.51, "r²SCAN+rVV10": 0.48, "optB88-vdW": 0.53, "RPBE": 0.63, "range": "0.15 eV, 28% of their mean size (0.05 eV without RPBE)", "signs": "agree"}, "rates": {"about": "By transition-state theory, at kT/h over the highest in free energy of the top and the two sides, with no tunnelling, diffusion or count of equivalent paths. Where two fragments meet, a constant is per site, and is to be multiplied by both coverages. The adsorbate's atoms vibrate harmonically on a rigid slab, with imaginary modes and those under 50 cm⁻¹ raised to that, which understates the entropy of what is loosely bound.", "°C": [200, 300, 400], "forward": {"rev-vdW-DF2_zero_point_change_to_the_top_eV": -0.16, "rev-vdW-DF2_prefactor_over_the_top_at_300_°C_per_s": "8.1e+12", "log10_rate_constant_per_s": {"rev-vdW-DF2": [1.1, 3.2, 4.7], "r²SCAN+rVV10": [-0.1, 2.2, 3.8], "optB88-vdW": [0.4, 2.6, 4.2], "RPBE": [-0.1, 2.2, 3.9], "range": [1.2, 1.0, 0.9], "range_without_RPBE": [1.2, 1.0, 0.9]}}, "backward": {"rev-vdW-DF2_zero_point_change_to_the_top_eV": -0.04, "rev-vdW-DF2_prefactor_over_the_top_at_300_°C_per_s": "8.0e+12", "log10_rate_constant_per_s": {"rev-vdW-DF2": [5.4, 6.7, 7.7], "r²SCAN+rVV10": [3.8, 5.4, 6.6], "optB88-vdW": [4.8, 6.3, 7.3], "RPBE": [5.4, 6.7, 7.7], "range": [1.6, 1.3, 1.1], "range_without_RPBE": [1.6, 1.3, 1.1]}}}, "in_rev-vdW-DF2": {"apart": {"CH3CH(CH2)NCHCH*": "C to 1 Ni and 1 Si; N to 1 Si; C to 1 Si", "CH3CH(CH)NCHCH*": "C to 1 Ni and 1 Si (×2); N to 1 Si", "H*": "H to 1 Si"}, "along_the_path": {"before": {"eV_against_the_top_on_the_structures_mesh": -1.07, "parting_C8–H10_Å": 1.1, "bonded": "C to 1 Ni and 1 Si; N to 1 Si; C to 1 Si"}, "top": {"eV_against_the_top_on_the_structures_mesh": 0.0, "parting_C8–H10_Å": 1.65, "bonded": "C to 1 Ni and 1 Si (×2); N to 1 Si; H to 2 Ni"}, "after": {"eV_against_the_top_on_the_structures_mesh": -0.14, "parting_C8–H10_Å": 2.31, "bonded": "C to 1 Ni and 1 Si (×2); N to 1 Si; H to 2 Ni"}}, "at_the_top": {"bonds_to_the_slab_Å": {"C1–Si(s)": [1.84], "C1–Ni(s)": [2.27], "N5–Si(s)": [1.81], "C8–Si(s)": [1.95], "C8–Ni(s)": [2.26], "H10–Ni(s)": [1.58, 1.8]}, "own_bonds_Å": {"C1–C3": 1.39, "C3–N5": 1.35, "N5–C6": 1.48, "C6–C8": 1.52, "C6–C11": 1.53}, "bader_charge_e": -2.13, "bader_charges_e": {"C1": -0.81, "C3": 0.46, "N5": -1.44, "C6": 0.35, "C8": -0.78, "C11": 0.02}, "work_function_eV": {"clean": 5.01, "with_it": 4.17}, "d_band_centre_of_the_bonded_atoms_when_clean_eV": -1.77, "largest_move_of_a_slab_atom_Å": 0.22, "wavenumbers_cm-1": "780i 99 121 155 228 234 258 317 340 414 475 541 569 592 640 675 750 874 901 941 988 1023 1051 1106 1128 1179 1258 1286 1325 1338 1351 1430 1432 1487 1560 2870 2916 2932 3004 3006 3013 3048", "structure_Å": "C1 0.00 0.00 1.62; H2 0.68 -0.54 2.29; C3 -0.53 1.16 2.15; H4 -0.15 1.49 3.13; N5 -1.50 1.95 1.64; C6 -1.80 3.19 2.38; H7 -0.93 3.39 3.04; C8 -1.89 4.35 1.40; H9 -1.95 5.28 2.00; H10 -3.27 5.07 0.87; C11 -3.04 3.03 3.27; H12 -3.92 2.78 2.66; H13 -3.24 3.96 3.81; H14 -2.88 2.22 4.00; Si(s) -0.22 -0.67 -0.08; Ni(s) 1.27 1.07 0.07; Si(s) -2.29 1.86 0.02; Si(s) -0.47 4.56 0.09; Ni(s) -3.60 3.76 0.05; Ni(s) -4.31 6.19 -0.08"}}, "run_times": ["a search for a fragment's poses with the learned potential PET-MAD (94 atoms): 1,103 s on 16 vCPUs (Intel Xeon).", "a search for a step's saddles with the learned potential PET-MAD (94 atoms): 495 s on 16 vCPUs (Intel Xeon).", "rev-vdW-DF2 search for a saddle and its ends in our DFT code, with the learned potential PET-MAD choosing the steps (94 atoms): 631 s on 16 vCPUs (AMD EPYC).", "rev-vdW-DF2 relaxation of a slab in our DFT code (80 atoms): 40 s on 16 vCPUs (Intel Xeon).", "rev-vdW-DF2 single point on a slab in our DFT code, with a search for lower electronic states, 3 runs (80 to 94 atoms): 38 to 545 s each on 16 vCPUs (Intel Xeon).", "r²SCAN+rVV10 single point on a slab in our DFT code, with a search for lower electronic states, 2 runs (80 to 94 atoms): 330 to 477 s each on 16 vCPUs (Intel Xeon).", "optB88-vdW single point on a slab in our DFT code, with a search for lower electronic states, 2 runs (80 to 94 atoms): 35 to 164 s each on 16 vCPUs (AMD EPYC, Intel Xeon).", "RPBE single point on a slab in our DFT code, with a search for lower electronic states, 2 runs (80 to 94 atoms): 28 to 52 s each on 16 vCPUs (AMD EPYC, Intel Xeon).", "searches for saddles and their ends with a learned potential, and not DFT (94 atoms): 21 s on one shared H100.", "rev-vdW-DF2 force constants of an adsorbate by finite differences in our DFT code, 3 runs (94 atoms): 575 to 682 s each on 16 vCPUs (Intel Xeon)."]}